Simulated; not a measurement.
{"formula": "Ac3Mg2VO9", "space_group": "P-3m1", "property": "effective masses", "method": {"name": "r²SCAN without spin–orbit coupling or phonons, as the bare bands' conductivity masses, averaged over each edge's carriers at 300 K", "program": "The DFT code and BoltzTraP2 26.3.1"}, "notes": ["A carrier's mass is the harmonic mean over directions.", "The distance to the next band is the least at one k-point, among the states within 0.1 eV of the edge.", "Spin–orbit coupling on its heavy atoms can change the masses markedly.", "The remaining notes are on the crystal's structure and ground state.", "The gap in r²SCAN is typically 20 to 30% too narrow, by our tests."], "caution": "Some of these results are doubtful; see the notes after them.", "values": {"electron_mass_mₑ": 2.4, "electron_masses_by_direction_mₑ": {"in the ab plane": 1.8, "along c": 6.4}, "electron_density_of_states_mass_mₑ": 5.5, "effective_density_of_conduction_states_at_300_K_per_cm3": 3.2e+20, "conduction_bottom_at": "L", "distance_to_the_next_conduction_band_eV": 0.1, "hole_mass_mₑ": 2.0, "hole_masses_by_direction_mₑ": {"in the ab plane": 1.4, "along c": 8.3}, "hole_density_of_states_mass_mₑ": 3.9, "effective_density_of_valence_states_at_300_K_per_cm3": 1.9e+20, "valence_top_at": "Γ", "distance_to_the_next_valence_band_eV": 0.0}, "structure": {"cell": {"a": 5.604, "c": 6.84}, "sites": [["Mg", "2d", "1/3", "2/3", 0.1686], ["Ac", "1a", 0, 0, 0], ["Ac", "2d", "1/3", "2/3", 0.6934], ["V", "1b", 0, 0, 0.5], ["O", "3e", 0.5, 0, 0], ["O", "6i", 0.1581, 0.8419, 0.3427]], "relaxed_in": "r²SCAN", "starting_structure": "a calculated one from the Alexandria database"}, "ground_state": {"method": "r²SCAN", "program": "dft", "energy_above_hull_meV_per_atom": 11, "magnetic_order": "none"}, "notes_on_the_results": {"notes": ["Two bands meet at the valence top, to within 5 meV.", "The gap of these bands, 1.46 eV, is well under HSE06's with spin–orbit coupling, 2.43, so their edges may be other states than the real ones, or have other shapes."], "on_the_method": {"known_error": "These bands' gap is far from HSE06's, which our tests don't cover, and a light band's mass can then be off by a factor of two or more."}}, "run_times": {"this_property": ["r²SCAN single point with band energies, 2 runs (15 atoms, 4×4×4 k-mesh): 13 s (bands at 1 k-point) and 18 s (bands at 38 k-points) on 4 vCPUs (Intel Xeon).", "r²SCAN single point with band energies, 5 runs (15 atoms, 4×4×4 k-mesh): from 9 s (bands at 251 k-points) to 30 s (bands at 320 k-points) on 16 vCPUs, summing to 75 s.", "BoltzTraP2, band interpolation and Boltzmann transport (15 atoms, 7 bands, 600 irreducible k-points): 18 s on 4 vCPUs (Intel Xeon).", "Together these used 23 vCPU-minutes."]}}